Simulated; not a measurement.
{"formula": "InF3", "space_group": "Pm-3m", "property": "elastic stiffness", "method": {"name": "r²SCAN, from the stresses under strains of about 1% with the atoms relaxed, at 0 K", "program": "dft", "known_error": "In our tests of r²SCAN on semiconductors and insulators without moments, the bulk modulus was typically 6% from the measured one (167 crystals), and the shear modulus 4%, mostly too high (57)."}, "notes": ["The constants are the independent ones, in Voigt's notation.", "The first three moduli are a polycrystal's, as Hill's means of Reuss's and Voigt's bounds, and they give the sound speeds and the Debye temperature. The hydrostatic bulk modulus is a single crystal's, in the limit of zero pressure. The minimum conductivity is Cahill's estimate of what vibrations alone would carry in the same solid fully disordered, at high temperature, and isn't the crystal's.", "An elastically stable crystal can still have unstable vibrations.", "The remaining notes are on the crystal's structure and ground state.", "The gap of a halide in r²SCAN is typically 25 to 35% too narrow, by our tests."], "caution": "Some of these results are doubtful; see the notes after them.", "structure": {"cell": {"a": 4.136}, "sites": [["In", "1a", 0, 0, 0], ["F", "3d", 0.5, 0, 0]], "relaxed_in": "r²SCAN", "starting_structure": "a calculated one from the Open Quantum Materials Database"}, "values": {"bulk_modulus_GPa": 97.0, "shear_modulus_GPa": 37.2, "young_modulus_GPa": 98.9, "poisson_ratio": 0.33, "elastically_stable": true, "elastic_constants_GPa": {"C11": 241, "C12": 25.0, "C44": 14.6}, "density_g_per_cm3": 4.03, "hydrostatic_bulk_modulus_GPa": 97.0, "bulk_modulus_bounds_GPa": [97.0, 97.0], "shear_modulus_bounds_GPa": [22.4, 52.0], "universal_anisotropy_index": 6.6, "bulk_over_shear_modulus": 2.61, "young_moduli_along_x_y_z_GPa": [236, 236, 236], "linear_compressibilities_along_x_y_z_per_TPa": [3.44, 3.44, 3.44], "longitudinal_sound_speed_km_per_s": 6.03, "transverse_sound_speed_km_per_s": 3.04, "mean_sound_speed_km_per_s": 3.41, "debye_temperature_K": 389, "minimum_lattice_thermal_conductivity_W_per_m_K": 0.99}, "measured": ["Measured on InF3 (hexagonal, R-3c): density 4.39 g/cm³ (298 K)."], "ground_state": {"method": "r²SCAN", "program": "dft", "energy_above_hull_meV_per_atom": 18, "magnetic_order": "none"}, "notes_on_the_results": {"notes": ["The crystal is so anisotropic that its polycrystal's shear modulus, and what follows from that, is only a rough guide.", "The remaining notes are on the crystal's structure and ground state.", "The crystal's relaxation began in space group R-3m with 4 atoms in the primitive cell, and ended within 0.03 Å of the higher symmetry of space group Pm-3m.", "The crystal lies 18 meV per atom above another structure of this formula, a measured one (COD 1535574) in space group R-3c."]}, "run_times": {"this_property": ["r²SCAN relaxation in a fixed cell for the elastic constants, 2 runs (4 atoms, 256 k-points, 1 step): 6 s each on 4 vCPUs (AMD EPYC)."]}}